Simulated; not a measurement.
{"material": "CoSn with Pt on 4 of 12 Co sites and Pb on 2 of 12 Sn sites", "family": "alloyed compounds of solder joints and wire bonds", "design": {"compound": "CoSn", "pad_additive": "Pt", "pad_percent": 30, "solder_additive": "Pb", "solder_percent": 20}, "formula": "Co4Pt2Sn5Pb", "started_from": "a structure of the plain compound from a list of calculated crystals, which a learned potential may have relaxed", "space_group_of_that_start": "P6/mmm", "method": "r²SCAN, at 0 K, with the cell and atoms relaxed and without spin–orbit coupling", "check_against_measurements": {"summary": "For plain compounds the change of volume passed its check against diffraction, where differences between two missed by 1.6 percentage points (root mean square, 106 crystals), or 2.1 for those of Fe and Co (19). So did an additive's effect on it in alloys without Fe or Co, missing by 0.8 in 10 series. The heat was compared with calorimetry on 52 crystals, and on 11 additions, whose effects it missed by 3.7 kJ for each mole of atoms, against a bar of 2.5, and the energy above rivals is unchecked.", "properties": {"change of volume": {"bar": "missed, with an error in an additive's effect of 1.01 percentage points in alloys with Fe or Co, the only ones that missed, against a bar of 1 and 1.7 for predicting no change", "least_change_taken_as_resolved": "2.2 percentage points"}, "heat of reaction": {"bar": "missed, with an error in a change of 11 kJ for each mole of atoms, against a bar of 8 and 27 for predicting no change", "least_change_taken_as_resolved": "11.1 kJ/mol of atoms"}}}, "warnings": "The compound is in the lowest of the ordered structures that were tried, which isn't always the one that is known, and it may form only when hot or under pressure. Most measured compounds of Cu, Ni, Fe and Co give out more heat than is calculated, so a positive heat needn't mean that one doesn't form. The rivals are the elements and a list of binary compounds, calculated in the same way, with no solid solutions or ternary compounds. Phonons aren't tested.", "volume_change_on_forming_from_the_solid_elements_percent": -9.76, "heat_of_formation_kJ_per_mole_of_atoms": -10.44, "energy_above_its_rivals_kJ_per_mole_of_atoms": 14.95, "rivals_lowest_mixture_by_shares_of_the_atoms": {"Co": 0.25, "Pb": 0.083, "CoSn": 0.167, "PtSn2": 0.5}, "largest_move_of_an_atom_on_relaxing_angstrom": 0.13, "largest_strain_of_the_cells_shape_percent": 0.4, "passes_the_test_of_stability": false, "test_of_stability": "On relaxing, no atom moves by over 0.6 Å and the cell's shape strains by at most 12%. The crystal also lies at most 5 kJ for each mole of atoms above its rivals, or, if the compound without additives already lies above its own rivals, at most 5 kJ more than that.", "volume_cubic_angstrom_per_atom": 18.203, "density_g_per_cm3": 10.845, "structure_before_relaxing": {"cell_angstrom": [[4.329, 0.0, 0.0], [0.0, 9.363, 0.0], [0.0, 0.0, 5.4058]], "symbols": ["Co", "Pt", "Co", "Sn", "Sn", "Pb", "Pt", "Co", "Co", "Sn", "Sn", "Sn"], "fractional_positions": [[0.0, 0.25, 0.25], [0.0, 0.25, 0.75], [0.0, 0.0, 0.5], [0.5, 0.16667, 0.5], [0.5, 0.33333, 0.0], [0.0, 0.0, 0.0], [0.0, 0.75, 0.75], [0.0, 0.75, 0.25], [0.0, 0.5, 0.0], [0.5, 0.66667, 0.0], [0.5, 0.83333, 0.5], [0.0, 0.5, 0.5]]}, "structure_after_relaxing": {"cell_angstrom": [[4.3128, 0.0, 0.0], [0.0, 9.3926, 0.0], [0.0, 0.0, 5.3925]], "symbols": ["Co", "Pt", "Co", "Sn", "Sn", "Pb", "Pt", "Co", "Co", "Sn", "Sn", "Sn"], "fractional_positions": [[-0.0, 0.25158, 0.24894], [-0.0, 0.25916, 0.74331], [0.0, 0.0, 0.50217], [0.5, 0.16033, 0.48216], [0.5, 0.34069, 0.01989], [0.0, 0.0, 0.01315], [0.0, 0.74084, 0.74331], [0.0, 0.74842, 0.24894], [0.0, 0.5, 0.01519], [0.5, 0.65931, 0.01989], [0.5, 0.83967, 0.48216], [0.0, 0.5, 0.48086]]}, "additives_sites": "One ordered arrangement, the lowest that the learned potential PET-MAD found on relaxing candidates. It also gave the starting volume.", "run_times": ["search of arrangements with the learned potential PET-MAD (24 atoms): 60 s on 16 vCPUs (AMD EPYC).", "r²SCAN relaxation of the cell, 2 runs (12 atoms): 179 to 251 s each on 16 vCPUs (AMD EPYC, Intel Xeon).", "r²SCAN bands in the DFT code (12 atoms): 70 s on 16 vCPUs (Intel Xeon)."]}